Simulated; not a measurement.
{"formula": "EuPdIn", "space_group": "Pnma", "property": "magnetic ground state among collinear orders", "method": {"name": "r²SCAN", "program": "dft", "known_error": "On compounds whose moments are Eu's in our tests, it told rightly whether a magnet has a net moment or is an antiferromagnet in 40 of 65, gave a net moment to 25 of the 51 antiferromagnets, and gave moments to all 6 that have no magnetic order. Its competing phases and elements may have used one too. Put on one zero, their energies agreed within 0.13 meV per atom in nine of ten, but about one magnetic run in fifty ended in another state."}, "notes": ["The moments are spins alone, and a site's is that within a sphere whose radius is about 0.4 of its atom's shortest bond.", "r²SCAN puts Eu's filled 4f levels too high, which narrows the gap of a compound of divalent Eu or closes it, and its volume can be 5% too small.", "r²SCAN can choose the wrong magnetic order in a metal."], "caution": "Some of these results are doubtful; see the notes after them.", "structure": {"cell": {"a": 7.431, "b": 4.494, "c": 8.498}, "sites": [["Eu", "4c", 0.0364, 0.25, 0.1789], ["Pd", "4c", 0.2693, 0.25, 0.8763], ["In", "4c", 0.1443, 0.25, 0.5629]], "relaxed_in": "r²SCAN", "starting_structure": "a calculated one from the Materials Project"}, "values": {"magnetic_order": "antiferromagnetic", "kind_of_order_is_decided_in_this_method": true, "net_moment_μB_per_formula_unit": 0.0, "site_moments_μB": {"Eu": [6.79, -6.79]}, "list_of_orders": [{"order": "the ground state's order (spins opposed in half of the Eu–Eu pairs at 3.82 Å and all at 3.91 Å)", "energy_meV_per_magnetic_atom": -5.2}, {"order": "spins opposed in none of the Eu–Eu pairs at 3.82 Å and half at 3.91 Å", "energy_meV_per_magnetic_atom": -2.9}, {"order": "spins opposed in none of the Eu–Eu pairs at 3.82 Å and all at 3.91 Å", "energy_meV_per_magnetic_atom": -2.7}, {"order": "spins opposed in half of the Eu–Eu pairs at 3.82 Å and half at 3.91 Å", "energy_meV_per_magnetic_atom": -1.8}, {"order": "parallel spins", "energy_meV_per_magnetic_atom": 0}, {"order": "spins opposed in all of the Eu–Eu pairs at 3.82 Å and half at 3.91 Å", "energy_meV_per_magnetic_atom": 4.1}]}, "measured": ["The measured magnetic order is antiferromagnetic, at 5 K, by magnetisation measurements (Pöttgen, Journal of Materials Chemistry, 1996).", "A real order can be non-collinear, or repeat over a longer distance than any of the few arrangements that are calculated."], "ground_state": {"method": "r²SCAN", "program": "dft", "energy_above_hull_meV_per_atom": 0}, "notes_on_the_results": {"notes": ["By their coarse meshes of k-points, the list's energies can be several meV off.", "Spins are opposed in half of the Eu–Eu pairs at 3.82 Å and in all at 3.91 Å. The spins form (210) layers 1.0 to 1.8 Å apart, two up and two down.", "This is the lowest state found from ten collinear starts. The list's distances and energies, per Eu, are from rougher runs with fewer k-points, on the structure relaxed from parallel spins. With the full k-points, and relaxed only where that promised a gain, this state lies 4.1 meV per Eu below parallel spins. Relaxing this order promised next to no gain, so its structure is the one to which the parallel start relaxed. The list leaves out further states, from −1.1 up."]}}